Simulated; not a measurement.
{"series": "HfO2 with 4 X on cation sites and 2 anion vacancies, in a cell of 32 formula units, with the dopants in quasi-random arrangement 2, stress-free", "what_changes": "the element X", "about": "These values are gathered from the members' own records, and the series may have further members that aren't given here. A pair of members is compared in the methods that have both. The methods disagree on it if two put it in opposite orders, each by more than any stated margin, and it's otherwise too close to tell if one is within that margin. Signs are counted likewise. A percentage is null where the mean size is within the margin. Agreement between methods doesn't show that they're right.", "quantities": [{"quantity": "the monoclinic (P2₁/c) phase's energy over the polar phase's, in meV per formula unit", "methods_and_checks": ["DFT, from structures that the learned potential PET-MAD proposed. Each semilocal functional has its own relaxations, and any other method is a single point on those of r²SCAN+rVV10. The nearest checks against measurements follow, for r²SCAN+rVV10. The tetragonal phase's energy over the monoclinic's at 0 K, against the heats of that change in hot HfO2 and ZrO2: 28% too high on 2 values (mark 30%); the change is 98% off. This missed our marks. Whether the dopants with which one lab found a high remanent polarisation (Y, La, Sr, Ba, Nd, Sm and Er) favour polar over monoclinic HfO2, at 6.25%, more than those with a low one (Al, Ga, In, Mg, Co and Ni): 42 of 42 pairs go the right way. This met our marks. The order within either group wasn't tested. Which way HfO2's phases move with more Y, Sr, Ba, Mg or Ce, against experiment: 5 of 6 go the right way. This met our marks. The wrong one is Mg's."], "members": [{"member": "Al", "r²SCAN": -52.9, "PBEsol": -54.9, "LDA": -47.3, "HSE06": -59.5}, {"member": "Y", "note": "Its own record lists a doubt. Of two searches for the stress-free polar phase, before any neutral vacancy was added, the less distorted cell was kept, which lay 23% of the way to another phase or variant. The other, at 37%, was 10 meV per formula unit lower in r²SCAN+rVV10.", "r²SCAN": -44.1, "PBEsol": -43.8, "LDA": -27.7, "HSE06": -55.5}, {"member": "La", "note": "Its own record lists a doubt. Of two searches for the stress-free polar phase, before any neutral vacancy was added, the less distorted cell was kept, which lay 24% of the way to another phase or variant. The other, at 34%, was 24 meV per formula unit lower in r²SCAN+rVV10.", "r²SCAN": -11.1, "PBEsol": -10.8, "LDA": 0.0, "HSE06": -17.0}]}, {"quantity": "the tetragonal (P4₂/nmc) phase's energy over the polar phase's, in meV per formula unit", "methods_and_checks": ["DFT, from structures that the learned potential PET-MAD proposed. Each semilocal functional has its own relaxations, and any other method is a single point on those of r²SCAN+rVV10. The nearest checks against measurements follow, for r²SCAN+rVV10. The tetragonal phase's energy over the monoclinic's at 0 K, against the heats of that change in hot HfO2 and ZrO2: 28% too high on 2 values (mark 30%); the change is 98% off. This missed our marks. Whether the dopants with which one lab found a high remanent polarisation (Y, La, Sr, Ba, Nd, Sm and Er) favour polar over monoclinic HfO2, at 6.25%, more than those with a low one (Al, Ga, In, Mg, Co and Ni): 42 of 42 pairs go the right way. This met our marks. The order within either group wasn't tested. Which way HfO2's phases move with more Y, Sr, Ba, Mg or Ce, against experiment: 5 of 6 go the right way. This met our marks. The wrong one is Mg's."], "members": [{"member": "Al", "note": "Its own record lists a doubt. The cell that is listed as tetragonal is so only on average. It has distorted with the cell's own period, and only 43% of the Hf and Zr that could have eight bonds keep them. An undistorted tetragonal phase would lie higher.", "r²SCAN": -27.3, "PBEsol": -25.3, "LDA": -26.6, "HSE06": -31.5}, {"member": "Y", "note": "Its own record lists a doubt. Of two searches for the stress-free polar phase, before any neutral vacancy was added, the less distorted cell was kept, which lay 23% of the way to another phase or variant. The other, at 37%, was 10 meV per formula unit lower in r²SCAN+rVV10. The cell that is listed as tetragonal is so only on average. It has distorted with the cell's own period, and only 62% of the Hf and Zr that could have eight bonds keep them. An undistorted tetragonal phase would lie higher.", "r²SCAN": -19.7, "PBEsol": -22.4, "LDA": -33.7, "HSE06": -21.1}, {"member": "La", "note": "Its own record lists a doubt. Of two searches for the stress-free polar phase, before any neutral vacancy was added, the less distorted cell was kept, which lay 24% of the way to another phase or variant. The other, at 34%, was 24 meV per formula unit lower in r²SCAN+rVV10. The cell that is listed as tetragonal is so only on average. It has distorted with the cell's own period, and only 19% of the Hf and Zr that could have eight bonds keep them. An undistorted tetragonal phase would lie higher.", "r²SCAN": -62.1, "PBEsol": -62.3, "LDA": -73.0, "HSE06": -61.8}]}, {"quantity": "the polar phase's gap, in eV", "methods_and_checks": ["DFT, from structures that the learned potential PET-MAD proposed. Each semilocal functional has its own relaxations, and any other method is a single point on those of r²SCAN+rVV10. The gap counts a defect's level. The nearest checks against measurements follow. The HSE06 gap, against a film of Hf0.5Zr0.5O2: 6% too high on 1 value (mark 10%). This met our marks."], "members": [{"member": "Al", "r²SCAN+rVV10": 4.41, "r²SCAN": 4.5, "PBEsol": 3.93, "LDA": 3.87, "HSE06": 5.58}, {"member": "Y", "note": "Its own record lists a doubt. Of two searches for the stress-free polar phase, before any neutral vacancy was added, the less distorted cell was kept, which lay 23% of the way to another phase or variant. The other, at 37%, was 10 meV per formula unit lower in r²SCAN+rVV10.", "r²SCAN+rVV10": 4.36, "r²SCAN": 4.42, "PBEsol": 3.86, "LDA": 3.9, "HSE06": 5.46}, {"member": "La", "note": "Its own record lists a doubt. Of two searches for the stress-free polar phase, before any neutral vacancy was added, the less distorted cell was kept, which lay 24% of the way to another phase or variant. The other, at 34%, was 24 meV per formula unit lower in r²SCAN+rVV10.", "r²SCAN+rVV10": 4.34, "r²SCAN": 4.4, "PBEsol": 3.85, "LDA": 3.81, "HSE06": 5.47}], "agreement": {"margin": 0.03, "all methods": {"on_each_member's_sign": {"agree": 3, "disagree": 0}, "on_each_pair's_order": {"agree": 1, "disagree": 0, "too_close_to_tell": 2}}, "r²SCAN against r²SCAN+rVV10": {"on_each_member's_sign": {"agree": 3, "disagree": 0}, "on_each_pair's_order": {"agree": 2, "disagree": 0, "too_close_to_tell": 1}, "mean_difference": 0.07, "mean_absolute_difference_as_percent_of_the_mean_size": 1.6, "mean_absolute_difference_in_changes_between_members_as_percent_of_their_mean_size": 42.9}, "PBEsol against r²SCAN+rVV10": {"on_each_member's_sign": {"agree": 3, "disagree": 0}, "on_each_pair's_order": {"agree": 2, "disagree": 0, "too_close_to_tell": 1}, "mean_difference": -0.49, "mean_absolute_difference_as_percent_of_the_mean_size": 11.2, "mean_absolute_difference_in_changes_between_members_as_percent_of_their_mean_size": 28.6}, "LDA against r²SCAN+rVV10": {"on_each_member's_sign": {"agree": 3, "disagree": 0}, "on_each_pair's_order": {"agree": 1, "disagree": 0, "too_close_to_tell": 2}, "mean_difference": -0.51, "mean_absolute_difference_as_percent_of_the_mean_size": 11.7, "mean_absolute_difference_in_changes_between_members_as_percent_of_their_mean_size": 114.3}, "HSE06 against r²SCAN+rVV10": {"on_each_member's_sign": {"agree": 3, "disagree": 0}, "on_each_pair's_order": {"agree": 2, "disagree": 0, "too_close_to_tell": 1}, "mean_difference": 1.13, "mean_absolute_difference_as_percent_of_the_mean_size": 25.9, "mean_absolute_difference_in_changes_between_members_as_percent_of_their_mean_size": 100.0}}}, {"quantity": "the barrier to uniform reversal by the tetragonal structure, in meV per formula unit", "methods_and_checks": ["DFT, from structures that the learned potential PET-MAD proposed. Each semilocal functional has its own relaxations, and any other method is a single point on those of r²SCAN+rVV10. A barrier is its top over the starting state, so it leaves out the larger climb from any lower structure on the way. Barriers have no measured values. The nearest checks against measurements follow, for r²SCAN+rVV10. The steepest slope of a uniform reversal's energy against its polarisation, on the route where it's least, against the coercive fields along c of (111) HfO2 films with Ce, Y or Zr: 7.7 times as large on 5 values (mark 50%). This missed our marks. Films switch by nuclei and moving walls."], "members": [{"member": "Al", "note": "No value, as the reversed state relaxed to a structure nearer to the tetragonal phase."}, {"member": "Y", "note": "Its own record lists a doubt. Of two searches for the stress-free polar phase, before any neutral vacancy was added, the less distorted cell was kept, which lay 23% of the way to another phase or variant. The other, at 37%, was 10 meV per formula unit lower in r²SCAN+rVV10.", "r²SCAN+rVV10": 25.6, "PBEsol": 25.0, "LDA": 20.1, "HSE06": 24.2}, {"member": "La", "note": "Its own record lists a doubt. Of two searches for the stress-free polar phase, before any neutral vacancy was added, the less distorted cell was kept, which lay 24% of the way to another phase or variant. The other, at 34%, was 24 meV per formula unit lower in r²SCAN+rVV10. In LDA, the reversed state of the route by the tetragonal structure relaxed to a structure nearer to the cubic phase.", "r²SCAN+rVV10": 31.1, "r²SCAN": 34.2, "HSE06": 29.9}]}, {"quantity": "the barrier to uniform reversal across the cation planes, in meV per formula unit", "methods_and_checks": ["DFT, from structures that the learned potential PET-MAD proposed. Each semilocal functional has its own relaxations, and any other method is a single point on those of r²SCAN+rVV10. A barrier is its top over the starting state, so it leaves out the larger climb from any lower structure on the way. Barriers have no measured values. The nearest checks against measurements follow, for r²SCAN+rVV10. The steepest slope of a uniform reversal's energy against its polarisation, on the route where it's least, against the coercive fields along c of (111) HfO2 films with Ce, Y or Zr: 7.7 times as large on 5 values (mark 50%). This missed our marks. Films switch by nuclei and moving walls."], "members": [{"member": "Al", "r²SCAN+rVV10": 168.8, "r²SCAN": 181.4, "PBEsol": 164.8, "LDA": 159.1, "HSE06": 195.0}, {"member": "Y", "note": "Its own record lists a doubt. Of two searches for the stress-free polar phase, before any neutral vacancy was added, the less distorted cell was kept, which lay 23% of the way to another phase or variant. The other, at 37%, was 10 meV per formula unit lower in r²SCAN+rVV10. On the route across the cation planes, in r²SCAN+rVV10, r²SCAN, PBEsol and LDA, an atom ends on another site than its own, as when it fills a vacancy. That hop is part of the route's energies and of the charge that it moves.", "r²SCAN+rVV10": 191.1, "r²SCAN": 201.4, "PBEsol": 183.9, "LDA": 184.8, "HSE06": 213.5}, {"member": "La", "note": "No value, as the reversed state relaxed to a structure nearer to the tetragonal phase."}], "agreement": {"margin": 2.0, "all methods": {"on_each_member's_sign": {"agree": 2, "disagree": 0}, "on_each_pair's_order": {"agree": 1, "disagree": 0}}, "r²SCAN against r²SCAN+rVV10": {"on_each_member's_sign": {"agree": 2, "disagree": 0}, "on_each_pair's_order": {"agree": 1, "disagree": 0}, "mean_difference": 11.5, "mean_absolute_difference_as_percent_of_the_mean_size": 6.4, "mean_absolute_difference_in_changes_between_members_as_percent_of_their_mean_size": 10.3}, "PBEsol against r²SCAN+rVV10": {"on_each_member's_sign": {"agree": 2, "disagree": 0}, "on_each_pair's_order": {"agree": 1, "disagree": 0}, "mean_difference": -5.6, "mean_absolute_difference_as_percent_of_the_mean_size": 3.1, "mean_absolute_difference_in_changes_between_members_as_percent_of_their_mean_size": 14.3}, "LDA against r²SCAN+rVV10": {"on_each_member's_sign": {"agree": 2, "disagree": 0}, "on_each_pair's_order": {"agree": 1, "disagree": 0}, "mean_difference": -8.0, "mean_absolute_difference_as_percent_of_the_mean_size": 4.4, "mean_absolute_difference_in_changes_between_members_as_percent_of_their_mean_size": 15.2}, "HSE06 against r²SCAN+rVV10": {"on_each_member's_sign": {"agree": 2, "disagree": 0}, "on_each_pair's_order": {"agree": 1, "disagree": 0}, "mean_difference": 24.3, "mean_absolute_difference_as_percent_of_the_mean_size": 13.5, "mean_absolute_difference_in_changes_between_members_as_percent_of_their_mean_size": 17.0}}}, {"quantity": "the barrier on the lowest free path found, in meV per formula unit", "methods_and_checks": ["DFT, from structures that the learned potential PET-MAD proposed. Each semilocal functional has its own relaxations, and any other method is a single point on those of r²SCAN+rVV10. A barrier is its top over the starting state, so it leaves out the larger climb from any lower structure on the way. On a free path the rows of atoms needn't reverse in step, so its barrier depends on the cell's size. The main method is r²SCAN+rVV10. The other methods have only the saddle that is highest in the main one. Barriers have no measured values. The nearest checks against measurements follow, for r²SCAN+rVV10. The steepest slope of a uniform reversal's energy against its polarisation, on the route where it's least, against the coercive fields along c of (111) HfO2 films with Ce, Y or Zr: 7.7 times as large on 5 values (mark 50%). This missed our marks. Films switch by nuclei and moving walls."], "members": [{"member": "Al", "note": "Not every route had a reversed state to search towards.", "r²SCAN+rVV10": 86.9, "r²SCAN": 86.4, "PBEsol": 82.7, "LDA": 86.7, "HSE06": 88.8}, {"member": "Y", "note": "Its own record lists a doubt. Of two searches for the stress-free polar phase, before any neutral vacancy was added, the less distorted cell was kept, which lay 23% of the way to another phase or variant. The other, at 37%, was 10 meV per formula unit lower in r²SCAN+rVV10.", "r²SCAN+rVV10": 9.4, "r²SCAN": 12.3, "PBEsol": 8.7, "LDA": 5.6, "HSE06": 9.6}, {"member": "La", "note": "Not every route had a reversed state to search towards. Its own record lists a doubt. Of two searches for the stress-free polar phase, before any neutral vacancy was added, the less distorted cell was kept, which lay 24% of the way to another phase or variant. The other, at 34%, was 24 meV per formula unit lower in r²SCAN+rVV10. In LDA no saddle was found near the free path's top, so it has no value there.", "r²SCAN+rVV10": 24.0, "r²SCAN": 24.3, "PBEsol": 20.5, "HSE06": 21.6}], "agreement": {"margin": 2.0, "all methods": {"on_each_member's_sign": {"agree": 3, "disagree": 0}, "on_each_pair's_order": {"agree": 3, "disagree": 0}}, "r²SCAN against r²SCAN+rVV10": {"on_each_member's_sign": {"agree": 3, "disagree": 0}, "on_each_pair's_order": {"agree": 3, "disagree": 0}, "mean_difference": 0.9, "mean_absolute_difference_as_percent_of_the_mean_size": 3.1, "mean_absolute_difference_in_changes_between_members_as_percent_of_their_mean_size": 4.4}, "PBEsol against r²SCAN+rVV10": {"on_each_member's_sign": {"agree": 3, "disagree": 0}, "on_each_pair's_order": {"agree": 3, "disagree": 0}, "mean_difference": -2.8, "mean_absolute_difference_as_percent_of_the_mean_size": 7.0, "mean_absolute_difference_in_changes_between_members_as_percent_of_their_mean_size": 4.5}, "HSE06 against r²SCAN+rVV10": {"on_each_member's_sign": {"agree": 3, "disagree": 0}, "on_each_pair's_order": {"agree": 3, "disagree": 0}, "mean_difference": -0.1, "mean_absolute_difference_as_percent_of_the_mean_size": 3.7, "mean_absolute_difference_in_changes_between_members_as_percent_of_their_mean_size": 5.5}, "LDA against r²SCAN+rVV10": {"on_each_member's_sign": {"agree": 2, "disagree": 0}, "on_each_pair's_order": {"agree": 1, "disagree": 0}, "mean_difference": -2.0, "mean_absolute_difference_as_percent_of_the_mean_size": 4.2, "mean_absolute_difference_in_changes_between_members_as_percent_of_their_mean_size": 4.6}}}, {"quantity": "the polarisation that reverses by the tetragonal structure, in μC/cm²", "methods_and_checks": ["DFT, from structures that the learned potential PET-MAD proposed. Each semilocal functional has its own relaxations, and any other method is a single point on those of r²SCAN+rVV10. The nearest checks against measurements follow, for r²SCAN+rVV10. The polarisation by the tetragonal route, against spontaneous ones inferred from Y-doped HfO2 films: 12% off on 3 values (mark 20%). This met our marks. That polarisation, against √3 times the remanent one of (111) HfO2 films with Ce, Y or Zr: 2.1 times as large on 5 values (mark 20%); the changes are 46% off; 2 of 2 go the right way. This missed our marks. A remanent value counts only the part of a film that is polar and switches."], "members": [{"member": "Al", "note": "No value, as the reversed state relaxed to a structure nearer to the tetragonal phase."}, {"member": "Y", "note": "Its own record lists a doubt. Of two searches for the stress-free polar phase, before any neutral vacancy was added, the less distorted cell was kept, which lay 23% of the way to another phase or variant. The other, at 37%, was 10 meV per formula unit lower in r²SCAN+rVV10.", "r²SCAN+rVV10": 39.4, "r²SCAN": 38.6, "PBEsol": 40.1, "LDA": 38.0}, {"member": "La", "note": "Its own record lists a doubt. Of two searches for the stress-free polar phase, before any neutral vacancy was added, the less distorted cell was kept, which lay 24% of the way to another phase or variant. The other, at 34%, was 24 meV per formula unit lower in r²SCAN+rVV10. In LDA, the reversed state of the route by the tetragonal structure relaxed to a structure nearer to the cubic phase.", "r²SCAN+rVV10": 39.7, "r²SCAN": 38.7, "PBEsol": 39.2}], "agreement": {"margin": 0.3, "all methods": {"on_each_member's_sign": {"agree": 2, "disagree": 0}, "on_each_pair's_order": {"agree": 0, "disagree": 0, "too_close_to_tell": 1}}, "r²SCAN against r²SCAN+rVV10": {"on_each_member's_sign": {"agree": 2, "disagree": 0}, "on_each_pair's_order": {"agree": 0, "disagree": 0, "too_close_to_tell": 1}, "mean_difference": -0.9, "mean_absolute_difference_as_percent_of_the_mean_size": 2.3, "mean_absolute_difference_in_changes_between_members_as_percent_of_their_mean_size": 66.7}, "PBEsol against r²SCAN+rVV10": {"on_each_member's_sign": {"agree": 2, "disagree": 0}, "on_each_pair's_order": {"agree": 0, "disagree": 0, "too_close_to_tell": 1}, "mean_difference": 0.1, "mean_absolute_difference_as_percent_of_the_mean_size": 1.5, "mean_absolute_difference_in_changes_between_members_as_percent_of_their_mean_size": 400.0}}}, {"quantity": "the polarisation that reverses across the cation planes, in μC/cm²", "methods_and_checks": ["DFT, from structures that the learned potential PET-MAD proposed. Each semilocal functional has its own relaxations, and any other method is a single point on those of r²SCAN+rVV10. The nearest checks against measurements follow, for r²SCAN+rVV10. The polarisation by the tetragonal route, against spontaneous ones inferred from Y-doped HfO2 films: 12% off on 3 values (mark 20%). This met our marks. That polarisation, against √3 times the remanent one of (111) HfO2 films with Ce, Y or Zr: 2.1 times as large on 5 values (mark 20%); the changes are 46% off; 2 of 2 go the right way. This missed our marks. A remanent value counts only the part of a film that is polar and switches."], "members": [{"member": "Al", "r²SCAN+rVV10": 77.7, "r²SCAN": 79.1, "PBEsol": 76.8, "LDA": 76.3}, {"member": "Y", "note": "Its own record lists a doubt. Of two searches for the stress-free polar phase, before any neutral vacancy was added, the less distorted cell was kept, which lay 23% of the way to another phase or variant. The other, at 37%, was 10 meV per formula unit lower in r²SCAN+rVV10. On the route across the cation planes, in r²SCAN+rVV10, r²SCAN, PBEsol and LDA, an atom ends on another site than its own, as when it fills a vacancy. That hop is part of the route's energies and of the charge that it moves.", "r²SCAN+rVV10": 77.8, "r²SCAN": 77.8, "PBEsol": 77.1, "LDA": 81.7}, {"member": "La", "note": "No value, as the reversed state relaxed to a structure nearer to the tetragonal phase."}], "agreement": {"margin": 0.3, "all methods": {"on_each_member's_sign": {"agree": 2, "disagree": 0}, "on_each_pair's_order": {"agree": 0, "disagree": 1}}, "r²SCAN against r²SCAN+rVV10": {"on_each_member's_sign": {"agree": 2, "disagree": 0}, "on_each_pair's_order": {"agree": 0, "disagree": 0, "too_close_to_tell": 1}, "mean_difference": 0.7, "mean_absolute_difference_as_percent_of_the_mean_size": 0.9, "mean_absolute_difference_in_changes_between_members_as_percent_of_their_mean_size": null}, "PBEsol against r²SCAN+rVV10": {"on_each_member's_sign": {"agree": 2, "disagree": 0}, "on_each_pair's_order": {"agree": 0, "disagree": 0, "too_close_to_tell": 1}, "mean_difference": -0.8, "mean_absolute_difference_as_percent_of_the_mean_size": 1.0, "mean_absolute_difference_in_changes_between_members_as_percent_of_their_mean_size": null}, "LDA against r²SCAN+rVV10": {"on_each_member's_sign": {"agree": 2, "disagree": 0}, "on_each_pair's_order": {"agree": 0, "disagree": 0, "too_close_to_tell": 1}, "mean_difference": 1.25, "mean_absolute_difference_as_percent_of_the_mean_size": 3.4, "mean_absolute_difference_in_changes_between_members_as_percent_of_their_mean_size": null}}}]}